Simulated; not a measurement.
{"formula": "Sc2V4Ge3C3", "space_group": "C2/c", "property": "plasma frequency and Fermi velocity", "method": {"name": "r²SCAN", "program": "The DFT code and BoltzTraP2 26.3.1", "known_error": "In our tests on 28 metals, its plasma frequencies missed the measured ones by 13% in the median and were mostly too high, most of all in the magnets Fe and FeSn, at 1.7 and 2.6 times the measured."}, "notes": ["BoltzTraP2 interpolated the bands from 1469 irreducible k-points. The sums over the Fermi surface are at 300 K, without spin–orbit coupling. The plasma frequency is Drude's, unscreened. All electrons are taken to have one mean free path λ, which isn't calculated. Correlations that make electrons heavier are left out."], "values": {"plasma_frequency_eV": 2.36, "rms_fermi_velocity_1e5_m_per_s": 2.19, "resistivity_times_mean_free_path_1e-16_ohm_m2": 21.7, "lowest_plasma_frequency_eV": 1.54, "highest_plasma_frequency_eV": 2.7, "resistivity_times_mean_free_path_along_best_axis_1e-16_ohm_m2": 16.8, "resistivity_times_mean_free_path_along_worst_axis_1e-16_ohm_m2": 42.9}, "structure": {"cell": {"a": 9.235, "b": 5.322, "c": 13.099, "beta": 104.25}, "sites": [["Sc", "8f", 0.0409, 0.079, 0.8923], ["V", "8f", 0.1115, 0.4077, 0.0792], ["V", "8f", 0.2264, 0.4221, 0.4209], ["Ge", "4e", 0, 0.5049, 0.25], ["Ge", "8f", 0.2072, 0.12, 0.2531], ["C", "4c", 0.25, 0.25, 0], ["C", "8f", 0.0873, 0.2615, 0.4998]], "relaxed_in": "r²SCAN", "starting_structure": "a calculated one from the Open Quantum Materials Database"}, "ground_state": {"method": "r²SCAN", "program": "dft", "energy_above_hull_meV_per_atom": 54, "magnetic_order": "none"}, "notes_on_the_results": {"notes": ["The plasma frequency is 2.70 eV at 5° from a, 2.65 along b and 1.54 at 5° from the normal to the ab plane, with a root mean square of 2.36. On their own k-mesh, these sums have 0.58 states per eV and atom at the Fermi level.", "The resistivity times λ is 16.8 × 10⁻¹⁶ Ω m² at 5° from a, 18.1 along b and 42.9 at 5° from the normal to the ab plane, with a harmonic mean of 21.7."]}, "run_times": {"this_property": ["r²SCAN single point with band energies, 8 runs (24 atoms, 180 k-points): from 29 s (bands at 70 k-points) to 2.1 min (bands at 735 k-points) on 16 vCPUs (Intel Xeon), summing to 11 min.", "BoltzTraP2, band interpolation and Boltzmann transport, 4 runs (24 atoms, 12 bands): from 5 s (70 irreducible k-points) to 15 s (1,469 irreducible k-points) on 4 vCPUs (AMD EPYC), summing to 32 s.", "Together these used 3.0 vCPU-hours."]}}